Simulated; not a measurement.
{"formula": "Gd3AuO6", "space_group": "P-1", "property": "dielectric response", "method": {"name": "r²SCAN finite displacements for the vibrations and the Born charges, by forces and Berry phases, and HSE06 perturbation theory for the electronic permittivity, at 0 K, in its magnetic order", "program": "dft", "known_error": "In our tests of this method on magnetic insulators in which HSE06 gave a value, most of them with a U, the electronic permittivity was typically 5% from the measured one (12 crystals, whose mean errors reached 10%), and the static one typically 7% (15, many measured at room temperature, whose mean errors reached 21%)."}, "notes": ["Perturbation theory here doesn't take r²SCAN with spin, so the electronic permittivity is HSE06's, on the same structure.", "The indices and the reflectance, at normal incidence, hold well below the gap and above the vibrations, and the polarisability is by Clausius and Mossotti's relation. A single permittivity is a mean over directions, and the single index and the reflectance follow from the mean electronic permittivity. The principal indices are listed lowest first, and the birefringence is their spread.", "Tensors have x along a and y in the plane of a and b, and a Born tensor is that of the atom at its site's listed position, with a row for each direction of the field. An element's sites are numbered in the structure's order.", "The listed frequencies are harmonic, at Γ and transverse, with each degenerate set given once. Stability away from Γ wasn't calculated.", "The values leave out spin–orbit coupling.", "The remaining notes are on the crystal's structure and ground state.", "The gap in r²SCAN is typically 20 to 30% too narrow, by our tests.", "r²SCAN can choose the wrong magnetic order, or give one to a crystal that really has none."], "structure": {"cell": {"a": 3.665, "b": 5.588, "c": 7.062, "alpha": 90.45, "beta": 102.84, "gamma": 91.15}, "sites": [["Gd", "1a", 0, 0, 0], ["Gd", "2i", 0.3898, 0.4708, 0.7346], ["Au", "1b", 0, 0, 0.5], ["O", "2i", 0.1277, 0.7955, 0.2918], ["O", "2i", 0.1587, 0.3059, 0.3876], ["O", "2i", 0.4811, 0.7438, 0.9759]], "relaxed_in": "r²SCAN", "starting_structure": "a measured one from the Crystallography Open Database"}, "values": {"static_permittivity": 16.3, "electronic_permittivity": 4.45, "ionic_permittivity": 11.9, "refractive_index": 2.11, "principal_refractive_indices": [1.954, 2.134, 2.231], "birefringence": 0.277, "reflectance_below_the_gap": 0.127, "electronic_polarisability_Å3_per_formula_unit": 18.0, "static_permittivity_tensor": [[13.0, 0.1, -1.0], [0.1, 18.1, 3.3], [-1.0, 3.3, 17.8]], "electronic_permittivity_tensor": [[4.07, 0.11, -0.34], [0.11, 4.96, 0.02], [-0.34, 0.02, 4.32]], "born_charges_e": [{"site": "Gd1", "mean": 4.1, "tensor": [[4.44, 0.22, -0.42], [0, 3.58, -0.33], [-0.02, -0.7, 4.29]]}, {"site": "Gd2", "mean": 4.1, "tensor": [[3.7, -0.04, 0.1], [0.06, 4.64, 0.02], [0.02, 0.27, 3.95]]}, {"site": "Au", "mean": 1.9, "tensor": [[1.02, 0.16, -0.98], [0.15, 2.98, 0.31], [-1.09, 0.41, 1.7]]}, {"site": "O1", "mean": -2.24, "tensor": [[-2.0, 0.2, 0.38], [0.36, -2.42, -0.44], [0.4, -0.31, -2.31]]}, {"site": "O2", "mean": -2.17, "tensor": [[-1.97, -0.4, 0.03], [-0.58, -2.75, 0.63], [0.1, 0.44, -1.78]]}, {"site": "O3", "mean": -2.69, "tensor": [[-2.45, 0.05, 0.19], [0.08, -2.75, -0.2], [0.04, -0.24, -2.85]]}], "infrared_active_frequencies_cm-1": [72, 96, 119, 129, 150, 202, 280, 295, 309, 354, 372, 407, 450, 549, 621], "permittivity_that_each_adds": [2.71, 0.62, 0.4, 0.67, 0.7, 0.2, 1.27, 1.53, 1.54, 0.3, 0.19, 0.55, 0.72, 0.37, 0.12], "other_optical_frequencies_cm-1": [107, 126, 181, 244, 284, 338, 357, 386, 422, 562, 595, 635], "highest_polar_longitudinal_frequency_cm-1": 675}, "ground_state": {"method": "r²SCAN", "program": "dft", "energy_above_hull_meV_per_atom": 0, "magnetic_order": "antiferromagnetic"}, "notes_on_the_results": {"notes": ["Of the 11.9 that the ions add to the mean permittivity, 2.71 comes from the vibration at 72 cm⁻¹ (kinetic energy 70% Gd, 17% Au and 13% O), 1.54 from that at 309 cm⁻¹ (91% O) and 1.53 from that at 295 cm⁻¹ (90% O). The polar vibrations' mean frequency, weighted by what each adds and taken over inverse squares, is 126 cm⁻¹.", "The lowest optical vibration's kinetic energy is 70% Gd, 17% Au and 13% O, and the highest one's 100% O.", "The structure's symmetry forbids piezoelectricity.", "For comparison, the crystal was relaxed again and calculated wholly in PBEsol. Its volume there is 2.1% smaller. Its gap on the k-mesh is then 1.88 eV. That gives a mean electronic permittivity of 5.51 and a static one of 18.0, with the lowest vibration at 70 cm⁻¹. That relaxation, and any run in PBEsol with phonons or Berry phases, count in this record's times, but not in its values."]}, "run_times": {"this_property": ["r²SCAN finite-difference Γ-point phonons with their ground state (20 atoms, 54 k-points, spin-polarised): 20 min on 16 vCPUs (Intel Xeon).", "r²SCAN single point with Berry-phase polarisation, 31 runs (20 atoms, 96 k-points, spin-polarised): 30 to 88 s each on 16 vCPUs (Intel Xeon), summing to 34 min.", "HSE06 single point (20 atoms, 18 k-points, spin-polarised): 37 s on 16 vCPUs (Intel Xeon).", "HSE06 DFPT permittivity and Born charges with their ground state (20 atoms, 18 k-points, further k-points of its own for the field's response, spin-polarised): 12 min on 32 vCPUs (Intel Xeon).", "PBEsol single point (20 atoms, 36 k-points, spin-polarised): 19 s on 4 vCPUs (AMD EPYC).", "PBEsol single point (20 atoms, 150 k-points, spin-polarised): 21 s on 16 vCPUs (AMD EPYC).", "PBEsol relaxation (20 atoms, 36 k-points, spin-polarised, 6 steps): 12 s on 16 vCPUs (AMD EPYC).", "PBEsol single point with band energies, 2 runs (20 atoms, 150 k-points, spin-polarised): 25 s (bands at 14 k-points) and 33 s (bands at 101 k-points) on 16 vCPUs (AMD EPYC).", "PBEsol DFPT Γ-point phonons, permittivity and Born charges with their ground state (20 atoms, 54 k-points, further k-points of its own for the field's response, spin-polarised): 2.7 min on 16 vCPUs (Intel Xeon).", "Together these used 22 vCPU-hours."]}}